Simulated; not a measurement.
{"formula": "Li4HgCl6", "space_group": "Cm", "property": "orbital make-up of the electronic states", "method": {"name": "r²SCAN+rVV10, with Löwdin's projections of the states", "program": "our DFT code", "known_error": "In our tests on 61 crystals, our DFT code and VASP agreed within 0.05 eV on a centre and 1 point on a share nine times in ten, but another choice of orbitals often changes a share by 10 to 60% of itself, and typically moves a centre by 0.1 eV, or by 0.3 for an early metal's d and 0.7 for a metal's p."}, "notes": ["Our DFT code projects the states on free atoms' orbitals, made orthogonal by Löwdin's method, and our own script averages over energy, so counts and shares are approximate.", "A shell's centre is the mean energy of the middle 80% of its filled states, over all its element's atoms, and its marks are the means around their 10% and 90% points. Its count includes its share of the bonds, so a formally empty shell has one too.", "Energies are from the valence-band top, and states are counted down to −17 eV. A shell may have gaps between its marks, so its centre is a mean and needn't be a level. Weight in a distant band can pull a mark far out, and the centre too.", "The shares of the highest filled and the lowest empty state are means over any states that are degenerate with them. Those within 0.3 eV can differ, since a flatter band nearby can outweigh that state.", "These states are calculated without spin–orbit coupling, which would split Hg 5d.", "The remaining notes are on the crystal's structure and ground state.", "The gap of a halide in r²SCAN+rVV10 is typically 25 to 35% too narrow, by our tests."], "caution": "Some of these results are doubtful; see the notes after them.", "structure": {"cell": {"a": 11.666, "b": 5.273, "c": 7.34, "beta": 109.81}, "sites": [["Li", "2a", 0, 0, 0], ["Li", "2a", 0.0109, 0, 0.4659], ["Li", "2a", 0.3372, 0, 0.6229], ["Li", "2a", 0.6716, 0, 0.3046], ["Hg", "2a", 0.6725, 0, 0.8235], ["Cl", "2a", 0.1651, 0, 0.3122], ["Cl", "2a", 0.1695, 0, 0.7952], ["Cl", "2a", 0.4981, 0, 0.9788], ["Cl", "2a", 0.508, 0, 0.4798], ["Cl", "2a", 0.8394, 0, 0.1525], ["Cl", "2a", 0.8464, 0, 0.6392]], "relaxed_in": "r²SCAN+rVV10", "starting_structure": "a calculated one from the Alexandria database"}, "values": {"filled_shells": {"Hg 5d": {"electrons_per_atom": 10.0, "centre_eV": -5.44, "lower_mark_eV": -5.9, "upper_mark_eV": -3.3}, "Cl 3p": {"electrons_per_atom": 5.7, "centre_eV": -1.87, "lower_mark_eV": -3.6, "upper_mark_eV": -0.7}}, "shares_within_0.3_eV_of_the_valence_band_top_percent": {"Cl 3p": 83, "Hg 5d": 15, "the rest": 1}, "shares_within_0.3_eV_of_the_conduction_band_bottom_percent": {"Cl 3p": 31, "Hg 5d": 1, "the rest": 68}, "shares_of_the_highest_filled_state_percent": {"Cl 3p": 81, "Hg 5d": 18, "the rest": 1}, "shares_of_the_lowest_empty_state_percent": {"Cl 3p": 28, "Hg 5d": 1, "the rest": 72}}, "ground_state": {"method": "r²SCAN+rVV10", "program": "our DFT code", "energy_above_hull_meV_per_atom": 40, "magnetic_order": "none"}, "notes_on_the_results": {"notes": ["The rest of the states lies in shells that aren't named, such as most elements' outer s, or in no orbital, as between the atoms. At the conduction-band bottom it is so large that the named shells are a poor description. Most metals' empty p shells aren't projected on, so their neighbours' counts and shares take in part of that weight.", "The remaining notes are on the crystal's structure and ground state.", "The crystal's relaxation began in space group Cc with 22 atoms in the primitive cell, and ended within 0.03 Å of the higher symmetry of space group Cm."]}, "run_times": {"this_property": ["Our DFT code, r²SCAN+rVV10 single point with density of states (11 atoms, 144 k-points, 1,152-point k-mesh for the density of states): 63 s on 16 vCPUs (Intel Xeon)."]}}